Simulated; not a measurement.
{"formula": "Fr2US4", "space_group": "I4/mmm", "property": "refractive index and optical absorption", "method": {"name": "r²SCAN with spin–orbit coupling, by independent particles, with the shift that would give HSE06's gap without the coupling, and without excitons, local fields or phonons", "program": "dft", "known_error": "In our tests it missed 15 measured gaps of compounds of Tl, Pb or Bi by 0.4 eV on average, mostly too low, and eight refractive indices were 4% too high."}, "notes": ["Each transition is smeared by 0.1 eV, which limits how well an onset is placed.", "The remaining notes are on the crystal's structure and ground state.", "Nearly all the compounds of Fr from which the hull is built are copies of like elements' compounds, so a missing competing phase is likelier than usual.", "The ground state's two gaps alone don't show whether spin–orbit coupling has inverted the bands.", "With spin–orbit coupling a gap in r²SCAN+rVV10 is usually too narrow, unless the bands are inverted, so it needn't be nearer the real one than the gap without."], "caution": "Some of these results are doubtful; see the notes after them.", "structure": {"cell": {"a": 5.212, "c": 17.478}, "sites": [["Fr", "4e", 0, 0, 0.3487], ["U", "2a", 0, 0, 0], ["S", "4c", 0, 0.5, 0], ["S", "4e", 0, 0, 0.14]], "relaxed_in": "r²SCAN+rVV10", "starting_structure": "a guess, made by putting other elements into another crystal's structure, with its cell estimated from like compounds, by learned potentials and a fit to DFT's volumes"}, "values": {"refractive_index_at_long_wavelengths": 2.65, "electronic_permittivity": 7.04, "refractive_index_at_589_nm": 2.64, "refractive_index_at_589_nm_by_polarisation": {"across c": 2.56, "along c": 2.88}, "birefringence_at_long_wavelengths": 0.345, "birefringence_at_589_nm": 0.325, "abbe_number": null, "onset_of_direct_absorption_at_1_per_μm_eV": 1.02, "onset_above_band_gap_eV": 0.0, "onset_of_direct_absorption_at_10_per_μm_eV": 1.34, "direct_absorption_at_589_nm_per_μm": 15, "efficiency_of_an_ideal_solar_cell_0.5_μm_thick_by_direct_absorption_percent": 31.3}, "ground_state": {"method": "r²SCAN+rVV10", "program": "dft", "energy_above_hull_meV_per_atom": 0, "magnetic_order": "none"}, "notes_on_the_results": {"notes": ["Every transition is moved up by 0.62 eV, which without the coupling would make the least direct gap 1.38 eV, as in HSE06. The coupling narrows r²SCAN's least direct gap by 0.36 eV, to 0.40 eV, which the shift makes 1.02 eV. It narrows r²SCAN's band gap by 0.35 eV, and the same change turns the 1.38 eV in HSE06 into 1.02 eV.", "The absorption at 589 nm is rough: near that height above the edge, a sum on this k-mesh without the coupling is up to 30% off the converged absorption. The absorption that is given below without the coupling is the converged one.", "Some polarisation reaches 1 per μm at 1.02 eV, and at 1.37 eV all of them do, a spread of 0.35 eV. By axis, it is first reached at 1.02 eV across c and 1.37 eV along c.", "Up to 8 eV, the mean ε₂, smoothed by 0.1 eV, has peaks of 6.3 at 1.5 eV, 3.8 at 2.2 eV and 5.4 at 5.7 eV.", "Light of 589 nm lies above the direct gap, so the index there is the real part of a complex one, which we haven't tested and which can change fast with the wavelength. The mean index doesn't rise from 656 nm to 486, where it is 2.38 and 2.23, so it has no Abbe number.", "Sunlight (AM1.5G) offers 47.2 mA/cm² above the band gap of 1.02 eV, of which a film 500 nm thick on a mirror, with no reflection at its front, absorbs 46.8. With only the radiative loss of a perfect absorber with that gap, a film's efficiency would be 31.3%. That is as uncertain as the absorption near the edge.", "Without the coupling, by the same functional and shift, absorption would reach 1 per μm at 1.38 eV, which is at its band gap of 1.38 eV; the spread between polarisations would be 0.69 eV; at 589 nm the absorption would be 12 per μm and the index 2.08; a film's efficiency would be 33.6%.", "With an empty 5f shell, the real absorption can begin far under HSE06's gap. UO₃'s begins about 1 eV under it (Wei et al., Chem. Sci. 16, 6744, 2025), and uranyl salts absorb from 2.5 eV (Skrodzki et al., Sci. Rep. 8, 11629, 2018), though our HSE06 gives UO₂F₂ a gap of 5.0 eV. The shift exceeds the unshifted direct gap with the coupling, so the strength of the absorption near the edge is uncertain. r²SCAN misplaces the f levels of uranium, so the transitions from or to them are unreliable.", "The remaining notes are on the crystal's structure and ground state.", "At its size, the gap in r²SCAN+rVV10 is typically 20 to 40% too narrow, by our tests, and can be under half the real one."]}, "run_times": {"this_property": ["r²SCAN single point, 2 runs (7 atoms): 12 s (36 k-points) and 28 s (147 k-points) on 4 vCPUs (Intel Xeon).", "r²SCAN single point with band energies, 2 runs (7 atoms, 100 k-points): 24 s (bands at 4 k-points) and 29 s (bands at 62 k-points) on 4 vCPUs (Intel Xeon).", "HSE06 single point with band energies (7 atoms, 75 k-points, bands at 5 k-points): 2.8 min on 16 vCPUs (AMD EPYC).", "r²SCAN+SOC single point with band energies (7 atoms, 75 k-points, with a search for the band edges over many further k-points): 63 s on 16 vCPUs (Intel Xeon).", "r²SCAN+SOC ground state and band symmetries (7 atoms, 6×6×6 k-mesh): 65 s on 16 vCPUs (Intel Xeon).", "r²SCAN+SOC single point with independent-particle optics (7 atoms, 147 k-points, 9,408-point k-mesh for the optics, 108 empty bands): 19 min on 32 vCPUs (AMD EPYC).", "r²SCAN single point with independent-particle optics (7 atoms, 147 k-points, 9,408-point k-mesh for the optics, 54 empty bands): 2.8 min on 16 vCPUs (Intel Xeon).", "r²SCAN single point with independent-particle optics (7 atoms, 147 k-points, 54 empty bands, k·p interpolation between the k-points): 2.3 min on 4 vCPUs (Intel Xeon).", "Together these used 12 vCPU-hours."]}}